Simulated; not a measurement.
{"formula": "NpOAt", "space_group": "P4/nmm", "property": "relaxed structure and formation energy", "method": {"name": "r²SCAN+rVV10", "program": "dft", "known_error": "On compounds of Pa to Cm in our tests, with or without rVV10, it missed over 50 measured formation enthalpies by 0.07 to 0.08 eV per atom and 147 volumes by 2.2% on average."}, "notes": ["DFT took every step of the relaxation. No distortion of lower symmetry was looked for, except any that an order of spins or orbitals brings, so the crystal may be unstable against one.", "The values with spin–orbit coupling rest on a further run, with no atom moved and the spins started along c. All the others leave it out. With Pa to Cm we haven't tested the coupling's effect on the formation energy against measurement, and it can differ much between functionals and between programs.", "The hull is built from a list of measured and predicted phases of these elements, in the same method. Most of those were relaxed by a learned potential and then loosely by DFT, which in a few left the potential's cell as it was.", "Our list of phases has no other structure of this formula, so none was compared.", "Nearly all the compounds of At from which the hull is built are copies of like elements' compounds, so a missing competing phase is likelier than usual.", "Spin–orbit coupling, left out unless a result names it, is strong in At. In our r²SCAN tests it raised four astatides' formation energies by 0.2 eV per At atom, lowered KAtF₄'s by as much, and narrowed the astatides' gaps by up to 0.9 eV.", "A partly filled 5f shell has several states in r²SCAN, and a calculation can end in one that is up to 0.1 eV per atom above the lowest, with another gap and another ranking of the magnetic orders.", "The moments on neptunium are the spins alone, without the orbital moment, which opposes the spin and is usually as large or larger. The real moments on neptunium, and their order, may be quite different, or they may vanish.", "With spin–orbit coupling a gap in r²SCAN+rVV10 is usually too narrow, so it needn't be nearer the real one than the gap without.", "r²SCAN+rVV10 can choose the wrong magnetic order, or give one to a crystal that really has none."], "caution": "Some of these results are doubtful; see the notes after them.", "structure": {"origin_choice": 2, "cell": {"a": 4.12, "c": 9.238}, "sites": [["Np", "2c", 0.25, 0.25, 0.1194], ["O", "2a", 0.75, 0.25, 0], ["At", "2c", 0.25, 0.25, 0.6729]], "relaxed_in": "r²SCAN+rVV10", "before_relaxation": {"source": "a guess, made by putting other elements into another crystal's structure, with its cell estimated from like compounds, by learned potentials and a fit to DFT's volumes", "space_group": "P4/nmm", "origin_choice": 2, "cell": {"a": 4.167, "c": 9.731}, "sites": [["Np", "2c", 0.25, 0.25, 0.1228], ["O", "2a", 0.75, 0.25, 0], ["At", "2c", 0.25, 0.25, 0.6787]]}}, "values": {"formation_energy_eV_per_atom": -2.562, "energy_above_hull_meV_per_atom": 0, "band_gap_eV": 1.34, "gap_is_direct": false, "least_direct_gap_eV": 1.42, "density_g_per_cm3": 9.81, "volume_Å3_per_atom": 26.13, "magnetic_order": "antiferromagnetic", "kind_of_order_is_decided_in_this_method": false, "net_moment_μB_per_formula_unit": 0.0, "formation_energy_with_spin_orbit_eV_per_atom": -2.423, "band_gap_with_spin_orbit_eV": 1.22, "dimensions_of_bonding": 2, "is_polar": false, "nearest_neighbours_Å": {"Np–O": 2.34, "Np–At": 3.49}, "neighbours": {"Np": "4 O at 2.34 Å and 4 At at 3.49 Å [NpO₄At₄ square antiprism; 1 more At at 4.12 Å]", "O": "4 Np at 2.34 Å", "At": "4 Np at 3.49 Å"}, "shortest_distances_of_other_pairs_Å": {"Np–Np": 3.65}, "lowest_mixture_of_other_formulas": [{"formula": "Np2At5", "space_group": "P2_1/m", "share_of_atoms": 0.467, "formation_energy_eV_per_atom": -1.06, "structure_is_by_analogy": true}, {"formula": "Np7O12", "space_group": "R-3", "share_of_atoms": 0.422, "formation_energy_eV_per_atom": -3.551, "structure_is_by_analogy": true}, {"formula": "Np2O3", "space_group": "Ia-3", "share_of_atoms": 0.111, "formation_energy_eV_per_atom": -3.378, "structure_is_by_analogy": true}], "energy_above_that_mixture_meV_per_atom": -193}, "notes_on_the_results": {"notes": ["Through its 4 O, Np shares edges with 4 Np, and corners with 4 Np (Np–O–Np 124°). That count leaves out At.", "The strongest bonds, judged by their lengths, form layers, and the shortest contact between those is At–At at 4.32 Å.", "The formation energy is relative to α-Np, O₂ molecules and solid At₂ (a calculated form, as the solid has never been made).", "The relaxed crystal is itself among the listed phases, one built by analogy with a form of NpOI.", "Astatine and neptunium have no stable isotopes, so this crystal is radioactive.", "The magnetic order is undecided, since the states that were compared may fill their orbitals differently.", "Relaxing the crystal in its magnetic order failed or led to another order, so its structure is not its own minimum.", "An earlier run with moments ended about 12 meV per atom below the ground state that is given, in a state of the electrons that the final runs didn't find again. So the crystal's energy is probably too high by about that, and the differences between its magnetic orders are in doubt.", "Its gap is called direct or indirect in the zone of the magnetic cell, which is twice as large as the crystal's primitive cell and folds its bands. r²SCAN puts the filled 5f levels of neptunium too high and the empty ones too low, so the real gap may be much wider than r²SCAN's.", "Spin–orbit coupling changes the gap by at most a third, and on average narrows the direct gaps by under a third of the least one, so the bands are taken not to be inverted by it."]}, "run_times": {"relaxation_and_ground_state": ["r²SCAN+rVV10 single point, 7 runs (spin-polarised): from 17 s (6 atoms, 216 k-points, light settings) to 37 s (12 atoms, 98 k-points, light settings) on 4 vCPUs (AMD EPYC), summing to 3.2 min.", "r²SCAN+rVV10 single point, 5 runs (spin-polarised): from 18 s (12 atoms, 108 k-points, light settings) to 5.5 min (12 atoms, 126 k-points) on 16 vCPUs, summing to 15 min.", "r²SCAN+rVV10 relaxation, 5 runs (spin-polarised): from 51 s (6 atoms, 576 k-points, 2 steps) to 26 min (12 atoms, 36 k-points, 28 steps) on 16 vCPUs (Intel Xeon), summing to 45 min.", "r²SCAN+rVV10 relaxation (12 atoms, 126 k-points, spin-polarised, 10 steps): 6.9 min on 32 vCPUs (Intel Xeon).", "r²SCAN+rVV10 single point with band energies, 4 runs (12 atoms, spin-polarised): from 42 s (126 k-points, bands at 42 k-points) to 1.8 min (126 k-points, bands at 103 k-points) on 16 vCPUs, summing to 4.2 min.", "r²SCAN+rVV10+SOC single point with band energies, 2 runs (12 atoms, 24 k-points): 2.9 min (bands at 17 k-points) and 11 min (with a search for the band edges over many further k-points) on 16 vCPUs (AMD EPYC).", "Together these used 25 vCPU-hours."]}}